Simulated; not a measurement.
{"formula": "MnTa2Se4", "space_group": "C2/m", "property": "surface energy and work function", "of": {"face": "(0 0 1)", "terminations": ["half a plane of Se, with Mn at 0.12 Å beneath it as cut", "half a plane of Se, with Ta at 1.70 Å beneath it as cut"]}, "method": {"name": "r²SCAN on a slab", "program": "dft"}, "notes": ["The cut leaves half of one plane on each side, and a face that ends in a whole plane can have very different values.", "The cut breaks 14.1 Ta–Se (2.68 to 2.84 Å), 8.1 Mn–Se (2.61 to 2.72 Å) and 4.0 Mn–Ta (3.30 Å) bonds per nm², for the two new faces together.", "The slab's two sides differ, so its energy and stress are their means, and any pair of numbers is in the order of the terminations.", "The slab is bare and stoichiometric. A learned potential (PET-OMat) chose its cut and starting positions, from which r²SCAN relaxed it, with its middle held.", "The values leave out spin–orbit coupling.", "The remaining notes are on the crystal's structure and ground state.", "A non-collinear magnetic order, of which none was calculated, may be lower.", "Without a U, r²SCAN can turn an insulating sulfide or selenide with moments into a metal, as r²SCAN did GaV₄S₈ in our tests, though most such metals had no gap in HSE06 either.", "r²SCAN can give a metal moments that are too large, or that the real one lacks, and can choose the wrong order."], "caution": "Some of these results are doubtful; see the notes after them.", "values": {"mean_surface_energy_J_per_m2": null, "work_function_eV": null}, "structure": {"cell": {"a": 14.242, "b": 3.485, "c": 6.315, "beta": 115.18}, "sites": [["Mn", "2a", 0, 0, 0], ["Ta", "4i", 0.2534, 0, 0.3175], ["Se", "4i", 0.1053, 0, 0.4536], ["Se", "4i", 0.3572, 0, 0.0203]], "relaxed_in": "r²SCAN", "starting_structure": "a calculated one from the Alexandria database", "slab": {"atoms": 28, "thickness_A": 11.4, "surface_cell": {"a": 6.97, "b": 7.33, "gamma": 103.8}}}, "ground_state": {"method": "r²SCAN", "program": "dft", "energy_above_hull_meV_per_atom": 23, "magnetic_order": "antiferromagnetic"}, "notes_on_the_results": {"notes": ["The slab, or the cell that it's set against, may not have kept the crystal's state of spins and orbitals. So its figures are unreliable, and none is given as a value."], "on_the_method": {"known_error": "None applies, since it gives no value."}}, "run_times": {"this_property": ["The learned potential PET-OMat, first guess at the structure, which DFT may not use (14 atoms): 14 s on 4 vCPUs (AMD EPYC).", "The learned potential PET-OMat, screening and relaxations of candidate slabs, 3 runs (at most 96 atoms): from 64 s (1 face) to 4.3 min (15 faces) on 16 vCPUs, summing to 6.8 min.", "r²SCAN relaxation in a fixed cell, 4 runs (28 atoms, 30 k-points, spin-polarised, cell with vacuum): from 89 s (5 steps) to 5.2 min (7 steps) on 16 vCPUs (Intel Xeon), summing to 16 min.", "r²SCAN single point, 7 runs (spin-polarised): from 44 s (14 atoms, 768 k-points) to 4.3 min (28 atoms, 64 k-points, cell with vacuum) on 16 vCPUs, summing to 14 min.", "Together these used 9.7 vCPU-hours.", "These runs were for 4 cuts of its faces together."]}}